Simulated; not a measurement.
{"step": "SiClI2* → SiClI* + I*", "face": "Mo₅Si₃(110)", "about": "Part of a network of reactions for the thermal atomic layer deposition of Mo5Si3 on itself. The slab was cut from the crystal at rev-vdW-DF2's lattice (a = 9.661, c = 4.905 Å), and is 6.8 Å thick, with its lowest 39% of atoms held and Si outermost. In rev-vdW-DF2 it had the lowest surface energy of 18 endings of 3 low-index faces that aren't polar, each in its smallest cell, at chemical potentials midway between those of the film's equilibria with its two neighbouring solids. In rev-vdW-DF2's tests of this slab with Cl, CO and an adatom, a finer k-mesh than the energies' moved an energy of adsorption by up to 0.01 eV (0.7%), a wider cell (where the site was the same) by 0.010 eV (0.5%), and more held layers by 0.11 eV (5.8%), where the percentages are of those energies' mean size.", "method": "Plane-wave PAW DFT in our DFT code. rev-vdW-DF2 made the structures and vibrations, from starts that learned potentials proposed, and r²SCAN+rVV10, optB88-vdW and RPBE are single points on those structures. optB88-vdW is close kin to rev-vdW-DF2, so their agreement shows little, and RPBE has no dispersion, so it binds large fragments too weakly. A star marks what is adsorbed. Each fragment is alone in its cell on a clean face, where a film that grows is crowded and rough. Energies are electronic, with no zero-point energy unless they say so. The slab is Mo30Si24, with its lowest 21 atoms held, in a cell of 1.01 nm² by 22.5 Å, with a dipole correction. Its k-mesh is 2×2 shifted for structures and 3×3 for energies, which are extrapolated from a Gaussian smearing of 0.2 eV. Each energy had a search for lower electronic states. rev-vdW-DF2's also tested for a magnet, and the other methods have spin only where it found one. Wavenumbers are with the slab held still, so by the reduced mass the stretch of a bond to one of its atoms is too low, by up to about half where that atom is much the lighter. Reactants and products are each at their lowest found, and apart, from runs that aren't among those timed here. Atoms count as bonded within 1.22 times the sum of their covalent radii plus 0.1 Å, and hollows of different stacking aren't told apart.", "search": "The learned potential PET-MAD began 18 scans and 40 guesses with the bonds half made, and refined the lowest, which it also tried at 24 other places. Another learned potential climbed from 32 copies of the lowest tops. DFT tried 4 of the lowest paths, and a lower one may exist. Moves between sites and conformers are taken to be faster than the step. One calculator jumped between all these structures, which is the likely cause of any warning on its trajectory's energy.", "known_errors": ["Against 15 barriers of small molecules on Ru, Rh, Ir and NiAl, derived from measurements (three are those of functionals that match molecular beams, one of them RPBE), the mean absolute error was 0.41 eV (46% of the mean size) in rev-vdW-DF2, 0.50 (55%) in r²SCAN+rVV10, 0.35 (39%) in optB88-vdW and 0.16 (18%) in RPBE. On average rev-vdW-DF2 put the 7 from the gas 0.56 eV (77%) too low, the 5 splittings on the surface 0.29 eV (31%) too low and the 3 recombinations 0.28 eV (22%) too high. In rev-vdW-DF2, 29 differences between them of over 0.2 eV (0.87 on average) were 58% off, and 86% had the right sign. So rev-vdW-DF2 missed our pass mark (0.2 eV and 25%, with differences under 50% off and 85% right in sign). RPBE met it. Trends between faces are barely tested. No measured case had a halogen, a precursor or a large ligand, or was on Mo or a silicide.", "A random 162 steps were searched again on PET-MAD alone, about three times as hard and from another seed. In rev-vdW-DF2 its top was over 0.1 eV lower (about 14% of a typical barrier) in 24, and that much higher in 11. Only 10 of the lower ones were converged saddles that lead to the products, and those were at most 0.5 eV lower.", "As a test of the program alone, VASP made r²SCAN+rVV10 single points on the same structures for 1099 steps of smaller fragments without spin. Its barriers differed from our DFT code's by a mean 0.004 eV (0.6% of their mean size), and by at most 0.03."], "outcome": "The top is a saddle that was converged on DFT's forces, with a negative curvature along its mode. DFT relaxations from its two sides gave the structures before and after it. Those could stop at 0.05 eV/Å, so either may be a shelf and no true minimum.", "top_above_the_reactants_eV": {"rev-vdW-DF2": 0.15, "r²SCAN+rVV10": 0.19, "optB88-vdW": 0.16, "RPBE": 0.13, "range": "0.06 eV, 38% of their mean size (0.04 eV without RPBE)"}, "reaction_energy_eV": {"rev-vdW-DF2": -0.96, "r²SCAN+rVV10": -1.19, "optB88-vdW": -1.03, "RPBE": -1.37, "range": "0.41 eV, 36% of their mean size (0.23 eV without RPBE)", "signs": "agree"}, "rates": {"about": "By transition-state theory, at kT/h over the highest in free energy of the top and the two sides, with no tunnelling, diffusion or count of equivalent paths. Where two fragments meet, a constant is per site, and is to be multiplied by both coverages. The adsorbate's atoms vibrate harmonically on a rigid slab, with imaginary modes and those under 50 cm⁻¹ raised to that, which understates the entropy of what is loosely bound.", "°C": [200, 300, 400], "forward": {"rev-vdW-DF2_zero_point_change_to_the_top_eV": -0.01, "rev-vdW-DF2_prefactor_over_the_top_at_300_°C_per_s": "4.9e+12", "log10_rate_constant_per_s": {"rev-vdW-DF2": [11.2, 11.5, 11.7], "r²SCAN+rVV10": [10.8, 11.1, 11.4], "optB88-vdW": [11.1, 11.4, 11.6], "RPBE": [11.4, 11.7, 11.8], "range": [0.6, 0.6, 0.4], "range_without_RPBE": [0.4, 0.4, 0.3]}}, "backward": {"rev-vdW-DF2_zero_point_change_to_the_top_eV": -0.03, "rev-vdW-DF2_prefactor_over_the_top_at_300_°C_per_s": "3.6e+12", "log10_rate_constant_per_s": {"rev-vdW-DF2": [1.1, 3.1, 4.5], "r²SCAN+rVV10": [-1.9, 0.7, 2.5], "optB88-vdW": [0.1, 2.3, 3.9], "RPBE": [-3.1, -0.3, 1.6], "range": [4.2, 3.4, 2.9], "range_without_RPBE": [3.0, 2.4, 2.0]}}}, "in_rev-vdW-DF2": {"apart": {"SiClI2*": "Si to 1 Si; I to 2 Mo (×2)", "SiClI*": "Si to 2 Mo", "I*": "I to 2 Mo"}, "along_the_path": {"before": {"eV_against_the_top_on_the_structures_mesh": -0.12, "parting_Si2–I4_Å": 2.89, "bonded": "Si to 1 Si; I to 2 Mo (×2)"}, "top": {"eV_against_the_top_on_the_structures_mesh": 0.0, "parting_Si2–I4_Å": 3.22, "bonded": "Si to 1 Si; I to 2 Mo (×2)"}, "after": {"eV_against_the_top_on_the_structures_mesh": -0.82, "parting_Si2–I4_Å": 3.64, "bonded": "Si to 3 Mo and 3 Si; I to 2 Mo and 1 Si (×2)"}}, "at_the_top": {"bonds_to_the_slab_Å": {"Si2–Si(s)": [2.45], "I3–Mo(s)": [2.82, 2.85], "I4–Mo(s)": [2.82, 2.85]}, "own_bonds_Å": {"Cl1–Si2": 2.19}, "bader_charge_e": -0.59, "bader_charges_e": {"Cl1": -0.72, "Si2": 0.73, "I3": -0.3, "I4": -0.3}, "work_function_eV": {"clean": 4.92, "with_it": 4.86}, "d_band_centre_of_the_bonded_atoms_when_clean_eV": -0.32, "largest_move_of_a_slab_atom_Å": 0.18, "wavenumbers_cm-1": "56i 25 54 70 82 83 93 117 121 143 248 346", "structure_Å": "Cl1 0.00 0.00 2.64; Si2 1.25 1.31 1.41; I3 3.00 -1.34 1.48; I4 -1.56 2.89 1.47; Si(s) 0.70 0.74 -0.91; Mo(s) 3.44 0.06 -0.93; Mo(s) 1.60 -1.94 -0.93; Mo(s) -0.18 3.42 -0.92; Mo(s) -2.04 1.44 -0.93"}}, "notes": ["Past the top further bonds part, to give SiCl* + 2 I*, so the path doesn't end at the equation's products, and any backward rate follows only from detailed balance."], "run_times": ["a search for a fragment's poses with the learned potential PET-MAD (58 atoms): 453 s on 16 vCPUs (AMD EPYC).", "a search for a step's saddles with the learned potential PET-MAD (58 atoms): 741 s on 16 vCPUs (AMD EPYC).", "rev-vdW-DF2 search for a saddle and its ends in our DFT code, with the learned potential PET-MAD choosing the steps, 2 runs (58 atoms): 175 to 891 s each on 16 vCPUs (AMD EPYC, Intel Xeon).", "rev-vdW-DF2 relaxation of a slab in our DFT code (54 atoms): 20 s on 16 vCPUs (AMD EPYC).", "rev-vdW-DF2 single point on a slab in our DFT code, with a search for lower electronic states, 3 runs (54 to 58 atoms): 14 to 282 s each on 16 vCPUs (AMD EPYC, Intel Xeon).", "r²SCAN+rVV10 single point on a slab in our DFT code, with a search for lower electronic states, 2 runs (54 to 58 atoms): 76 to 105 s each on 16 vCPUs (AMD EPYC, Intel Xeon).", "optB88-vdW single point on a slab in our DFT code, with a search for lower electronic states, 2 runs (54 to 58 atoms): 19 to 41 s each on 16 vCPUs (AMD EPYC).", "RPBE single point on a slab in our DFT code, with a search for lower electronic states, 2 runs (54 to 58 atoms): 16 to 32 s each on 16 vCPUs (AMD EPYC).", "searches for saddles and their ends with a learned potential, and not DFT (58 atoms): 25 s on one shared H100.", "rev-vdW-DF2 force constants of an adsorbate by finite differences in our DFT code (58 atoms): 702 s on 16 vCPUs (Intel Xeon)."]}